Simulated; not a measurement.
{"formula": "YZr2Co2", "space_group": "I4/mmm", "property": "magnetocrystalline anisotropy and orbital moments", "method": {"name": "r²SCAN with spin–orbit coupling, in the projected form, by second variation, summed by tetrahedra", "program": "dft", "known_error": "On 20 ferromagnetic metals in our tests, given their measured structures and orders, it had the measured easy direction for 16 and the anisotropy constant within a factor of two for 10, but another order can reverse its sign. r²SCAN has no unique form for spins that can tilt. On 60 random magnets with small cells, in the DFT code but with smearing, older PAW data and coarser k-meshes, the spin–orbit part in its multicollinear form, which we trust less, differed from the projected form's by a median of 21%, and had the other sign for 6. In the projected form, second variation came within 10% of self-consistent runs for 56 of the 58 of those that had both."}, "notes": ["The anisotropy is for 0 K, and includes the dipolar energy. We haven't tested the orbital moments against measurements.", "The remaining notes are on the crystal's structure and ground state.", "r²SCAN puts the magnetic metals Cr, Fe and Co too low in energy beside many of their compounds, so one that has been made can seem unstable, most of all where that element is among its competing phases."], "caution": "The crystal's structure or ground state is in some doubt; see the notes after the results.", "structure": {"cell": {"a": 4.409, "c": 10.068}, "sites": [["Y", "2a", 0, 0, 0], ["Zr", "4d", 0, 0.5, 0.25], ["Co", "4e", 0, 0, 0.3912]], "relaxed_in": "r²SCAN", "starting_structure": "a calculated one from the Alexandria database"}, "values": {"anisotropy_constant_MJ_per_m3": -0.037, "anisotropy_energy_meV_per_magnetic_atom": -0.011, "easy_plane_at_right_angles_to": "c", "direction_is_clear_of_the_k_point_error": false, "orbital_moments_μB": {"spins along c": {"Y": -0.004, "Co": 0.032}, "spins along a": {"Y": -0.005, "Co": 0.028}}}, "ground_state": {"method": "r²SCAN", "program": "dft", "energy_above_hull_meV_per_atom": 156, "magnetic_order": "antiferromagnetic", "kind_of_order_is_decided_in_this_method": false}, "notes_on_the_results": {"notes": ["In the calculated order, spins are parallel out to 2.19 Å, and opposed in all of the Co–Co pairs at 4.22 Å and in none at 4.41 Å. The real crystal's pattern can be another.", "Spin–orbit coupling is added to the collinear state by second variation. In r²SCAN the spin moments within atomic spheres are Y ±0.09, Co ±0.60 μB.", "The spins come out lying in the plane at right angles to c. Along c they cost 0.0113 meV per magnetic atom more, so K = −0.0370 MJ/m³, to within about 0.0219 from the k-points and how they are summed. K is too near its error, so which direction is easier isn't settled.", "In meV per magnetic atom, the energy along a less that along c is made of −0.0079 from spin–orbit coupling in second variation with smearing, −0.0058 from removing the smearing and +0.0024 from the dipolar fields between the atoms (without a sample's shape). Half the change in each element's spin–orbit energy is Y +0.0019, Zr −0.0155, Co +0.0055. That splits what two elements cause together equally between them, and would add up to the first part if second order were exact. The shares leave out what removing the smearing adds, so they are at best a rough guide to which element causes the anisotropy.", "Orbital moments are means over a site's atoms, projected on orthogonalised (Löwdin) atomic orbitals, in second variation, and positive where parallel to the atom's spin.", "The dipolar part is summed over the spin density of the run without spin–orbit coupling. It leaves out each atom's field on itself, taking an atom to be all the points that lie nearest to it. With touching spheres as the atoms, it would be +0.0028 meV per magnetic atom, in place of +0.0024.", "In its projected form, r²SCAN sees the spin density only along the direction that is being tested, so a tilt of the spins away from that direction has no exchange field.", "The finest k-mesh has 1,728 points. The directions' energies are summed on it by tetrahedra, which have no smearing but converge more slowly with the k-mesh. The density, the spin and orbital moments and the elements' shares have a Gaussian smearing of 0.1 eV. The PAW data and the cutoff, of 561 eV, are the defaults of the DFT code.", "The remaining notes are on the crystal's structure and ground state.", "The magnetic order is undecided, since the lowest states are too close to rank with confidence. DFT often gives a metal weak moments that the real one lacks, so this one's may not be real."]}, "run_times": {"this_property": ["r²SCAN single point (10 atoms, 216 k-points, spin-polarised): 38 s on 4 vCPUs (Intel Xeon).", "NumPy and SciPy, dipolar sum over the spin density: 6 s on 4 vCPUs (Intel Xeon).", "r²SCAN single point with force-theorem magnetic anisotropy, continued from the converged state (10 atoms, 216 k-points, 1,728-point k-mesh for the non-self-consistent bands, spin-polarised): 3.2 min on 4 vCPUs (Intel Xeon).", "Together these used 16 vCPU-minutes."]}}